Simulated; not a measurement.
{"formula": "YMg2Rh3", "space_group": "P-3m1", "property": "orbital make-up of the electronic states", "method": {"name": "r²SCAN, with Löwdin's projections of the states", "program": "our DFT code", "known_error": "In our tests on 61 crystals, our DFT code and VASP agreed within 0.05 eV on a centre and 1 point on a share nine times in ten, but another choice of orbitals often changes a share by 10 to 60% of itself, and typically moves a centre by 0.1 eV, or by 0.3 for an early metal's d and 0.7 for a metal's p."}, "notes": ["Our DFT code projects the states on free atoms' orbitals, made orthogonal by Löwdin's method, and our own script averages over energy, so counts and shares are approximate.", "A shell's centre is the mean energy of the middle 80% of its filled states, over all its element's atoms, and its marks are the means around their 10% and 90% points. Its count includes its share of the bonds, so a formally empty shell has one too.", "Energies are from the Fermi level, and states are counted down to −12 eV, or −17 for Y 4d. A shell may have gaps between its marks, so its centre is a mean and needn't be a level. Weight in a distant band can pull a mark far out, and the centre too.", "Densities of states are of both spins, and are converged to about 5%, except beside narrow peaks and in dips. Those at the Fermi level are averaged over about 0.1 eV, so beside a steep edge they take in its tail.", "The rest of the states lies in shells that aren't named, such as most elements' outer s, or in no orbital, as between the atoms. Most metals' empty p shells aren't projected on, so their neighbours' counts and shares take in part of that weight.", "The d shell of Y is wide enough to take in part of the neighbours' states, so its weight in the filled states and at the Fermi level can be too high."], "values": {"filled_shells": {"Y 4d": {"electrons_per_atom": 2.2, "centre_eV": -2.58, "lower_mark_eV": -4.0, "upper_mark_eV": -0.8}, "Rh 4d": {"electrons_per_atom": 8.7, "centre_eV": -1.99, "lower_mark_eV": -3.4, "upper_mark_eV": -0.9}}, "states_at_the_fermi_level_per_eV_per_atom": 0.48, "mean_states_per_eV_per_atom_in_ranges_from_the_fermi_level": {"−1.5 to 0 eV": 1.17, "−0.3 to 0 eV": 0.38, "0 to 0.3 eV": 0.44, "0 to 1.5 eV": 0.36}, "shares_at_the_fermi_level_percent": {"Rh 4d": 61, "Y 4d": 10, "the rest": 29}, "states_at_the_fermi_level_per_eV_per_atom_of_its_element": {"Y 4d": 0.29, "Rh 4d": 0.58}}, "structure": {"cell": {"a": 4.528, "c": 11.153}, "sites": [["Y", "2d", "1/3", "2/3", 0.1727], ["Mg", "1a", 0, 0, 0], ["Mg", "1b", 0, 0, 0.5], ["Mg", "2d", "1/3", "2/3", 0.656], ["Rh", "2c", 0, 0, 0.2589], ["Rh", "2d", "1/3", "2/3", 0.4211], ["Rh", "2d", "1/3", "2/3", 0.9163]], "relaxed_in": "r²SCAN", "starting_structure": "a calculated one from the Alexandria database"}, "ground_state": {"method": "r²SCAN", "program": "our DFT code", "energy_above_hull_meV_per_atom": 8, "magnetic_order": "none"}, "notes_on_the_results": {"notes": ["Within 1.5 eV of the Fermi level the density of states, per eV and atom and averaged over about 0.1 eV, is highest (2.31) at −1.45 eV. Within 1.5 eV of the Fermi level it is lowest (0.19) at +1.00 eV.", "The remaining notes are on the crystal's structure and ground state.", "The crystal lies 8 meV per atom above another structure of this formula, one from our own calculations in space group P-3m1 too but with its atoms arranged differently."]}, "run_times": {"this_property": ["Our DFT code, r²SCAN single point with density of states (12 atoms, 324 k-points, 1,734-point k-mesh for the density of states): 23 s on 16 vCPUs (AMD EPYC)."]}}